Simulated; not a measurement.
{"series": "Exchange of X in AlX3 with HF, in the gas", "what_changes": "the ligand X", "about": "These values are gathered from the members' own records, and the series may have further members that aren't given here. A pair of members is compared in the methods that have both. The methods disagree on it if two put it in opposite orders, each by more than any stated margin, and it's otherwise too close to tell if one is within that margin. Signs are counted likewise. A percentage is null where the mean size is within the margin. Agreement between methods doesn't show that they're right.", "quantities": [{"quantity": "the reaction's enthalpy at 298 K, in kJ/mol", "methods_and_checks": ["Single points, in Gaussian bases, on PBE0-D3(BJ) structures, with shared vibrational and spin–orbit terms. CCSD(T) is in a triple-zeta basis, with MP2's correction to quadruple zeta. A member may never have been made. The check that follows covers only the members that are marked as within it. On 30 measured exchange enthalpies (nearly all the mean, per ligand, of replacing all of a centre's halides, methyls or hydrides with HF or water), ωB97M-V is off by a mean of 5 kJ/mol (11%), and passes the marks that were set beforehand."], "members": [{"member": "AlH3 (X = H)", "note": "It's within the check.", "ωB97M-V": -174.4, "PBE0-D3(BJ)": -166.0, "r²SCAN-D4": -182.0, "ωB97M(2)": -173.6, "CCSD(T)": -177.4}, {"member": "AlMe3 (X = Me)", "note": "It's within the check.", "ωB97M-V": -195.6, "PBE0-D3(BJ)": -188.4, "r²SCAN-D4": -201.0, "ωB97M(2)": -196.8, "CCSD(T)": -198.4}, {"member": "AlEt3 (X = Et)", "note": "It's within the check.", "ωB97M-V": -202.7, "PBE0-D3(BJ)": -195.6, "r²SCAN-D4": -208.4, "ωB97M(2)": -204.0, "CCSD(T)": -205.1}, {"member": "Al(iPr)3 (X = iPr, isopropyl)", "note": "It's within the check.", "ωB97M-V": -210.1, "PBE0-D3(BJ)": -202.7, "r²SCAN-D4": -216.9, "ωB97M(2)": -211.6, "CCSD(T)": -212.1}, {"member": "Al(iBu)3 (X = iBu, isobutyl)", "note": "It's within the check.", "ωB97M-V": -194.9, "PBE0-D3(BJ)": -188.9, "r²SCAN-D4": -202.1, "ωB97M(2)": -196.6, "CCSD(T)": -197.5}, {"member": "Al(tBu)3 (X = tBu, tert-butyl)", "note": "It's within the check.", "ωB97M-V": -220.6, "PBE0-D3(BJ)": -214.3, "r²SCAN-D4": -229.6, "ωB97M(2)": -222.2, "CCSD(T)": -221.5}, {"member": "AlCl3 (X = Cl)", "note": "It's within the check.", "ωB97M-V": -23.2, "PBE0-D3(BJ)": -16.9, "r²SCAN-D4": -24.6, "ωB97M(2)": -23.6, "CCSD(T)": -25.7}, {"member": "AlBr3 (X = Br)", "note": "It's within the check.", "ωB97M-V": -24.4, "PBE0-D3(BJ)": -14.9, "r²SCAN-D4": -25.7, "ωB97M(2)": -21.5, "CCSD(T)": -25.1}, {"member": "AlI3 (X = I)", "note": "It's within the check.", "ωB97M-V": -33.8, "PBE0-D3(BJ)": -19.8, "r²SCAN-D4": -34.9, "ωB97M(2)": -29.1, "CCSD(T)": -32.6}, {"member": "Al(NMe2)3 (X = NMe2, dimethylamido)", "ωB97M-V": -100.9, "PBE0-D3(BJ)": -97.3, "r²SCAN-D4": -104.0, "ωB97M(2)": -101.1, "CCSD(T)": -101.3}, {"member": "Al(NEtMe)3 (X = NEtMe, ethylmethylamido)", "ωB97M-V": -107.3, "PBE0-D3(BJ)": -103.7, "r²SCAN-D4": -111.6, "ωB97M(2)": -107.6, "CCSD(T)": -107.1}, {"member": "Al(NEt2)3 (X = NEt2, diethylamido)", "ωB97M-V": -105.5, "PBE0-D3(BJ)": -103.0, "r²SCAN-D4": -111.1, "ωB97M(2)": -108.6, "CCSD(T)": -109.8}, {"member": "Al(OMe)3 (X = OMe, methoxo)", "ωB97M-V": -46.6, "PBE0-D3(BJ)": -45.4, "r²SCAN-D4": -48.3, "ωB97M(2)": -46.5, "CCSD(T)": -46.8}, {"member": "Al(OEt)3 (X = OEt, ethoxo)", "ωB97M-V": -45.0, "PBE0-D3(BJ)": -43.8, "r²SCAN-D4": -47.1, "ωB97M(2)": -45.5, "CCSD(T)": -45.6}, {"member": "Al(OiPr)3 (X = OiPr, isopropoxo)", "ωB97M-V": -42.2, "PBE0-D3(BJ)": -41.7, "r²SCAN-D4": -45.2, "ωB97M(2)": -42.6, "CCSD(T)": -42.7}, {"member": "Al(OtBu)3 (X = OtBu, tert-butoxo)", "ωB97M-V": -39.7, "PBE0-D3(BJ)": -39.6, "r²SCAN-D4": -43.5, "ωB97M(2)": -40.3, "CCSD(T)": -40.4}, {"member": "Al(acac)3 (X = acac, acetylacetonato)", "ωB97M-V": 21.2, "PBE0-D3(BJ)": 13.6, "r²SCAN-D4": 16.6, "ωB97M(2)": 20.5}], "agreement": {"margin": 4.0, "all methods": {"on_each_member's_sign": {"agree": 17, "disagree": 0}, "on_each_pair's_order": {"agree": 127, "disagree": 0, "too_close_to_tell": 9}}, "PBE0-D3(BJ) against ωB97M-V": {"on_each_member's_sign": {"agree": 17, "disagree": 0}, "on_each_pair's_order": {"agree": 128, "disagree": 0, "too_close_to_tell": 8}, "mean_difference": 4.55, "mean_absolute_difference_as_percent_of_the_mean_size": 5.2, "mean_absolute_difference_in_changes_between_members_as_percent_of_their_mean_size": 5.7}, "r²SCAN-D4 against ωB97M-V": {"on_each_member's_sign": {"agree": 17, "disagree": 0}, "on_each_pair's_order": {"agree": 128, "disagree": 0, "too_close_to_tell": 8}, "mean_difference": -4.34, "mean_absolute_difference_as_percent_of_the_mean_size": 4.1, "mean_absolute_difference_in_changes_between_members_as_percent_of_their_mean_size": 3.1}, "ωB97M(2) against ωB97M-V": {"on_each_member's_sign": {"agree": 17, "disagree": 0}, "on_each_pair's_order": {"agree": 129, "disagree": 0, "too_close_to_tell": 7}, "mean_difference": -0.294, "mean_absolute_difference_as_percent_of_the_mean_size": 1.2, "mean_absolute_difference_in_changes_between_members_as_percent_of_their_mean_size": 2.0}, "CCSD(T) against ωB97M-V": {"on_each_member's_sign": {"agree": 16, "disagree": 0}, "on_each_pair's_order": {"agree": 114, "disagree": 0, "too_close_to_tell": 6}, "mean_difference": -1.39, "mean_absolute_difference_as_percent_of_the_mean_size": 1.4, "mean_absolute_difference_in_changes_between_members_as_percent_of_their_mean_size": 1.9}}}, {"quantity": "the saddle point's enthalpy over the separate reactants at 298 K, in kJ/mol", "methods_and_checks": ["Single points, in Gaussian bases, on PBE0-D3(BJ) structures, with shared vibrational and spin–orbit terms. CCSD(T) is in a triple-zeta basis, with MP2's correction to quadruple zeta. A member may never have been made. The check that follows covers only the members that are marked as within it. A check on 9 measured activation energies (of β-hydride elimination from alkyls of B, Al and Ga, and of the decay of SiH4, Si2H6 and GeH4) missed its marks, as only 5 gave a saddle in PBE0. With ωB97M-V added for such saddles, 9 of the same cases give one, and ωB97M-V is off by a mean of 10 kJ/mol (6.3%), and most on Si2H6, whose saddle lies under its products. Its changes between like molecules are 83% off, and too few are clear for a verdict. Any complex of the two reactants isn't calculated here. Where a Lewis acid meets a base such as NH3 or H2O, the barrier from their complex can be higher by 100 kJ/mol or more."], "members": [{"member": "AlH3 (X = H)", "note": "The saddle lies below the separate reactants, which first bind to each other.", "ωB97M-V": -35.5, "PBE0-D3(BJ)": -40.8, "r²SCAN-D4": -51.7, "ωB97M(2)": -31.5, "CCSD(T)": -30.3}, {"member": "AlMe3 (X = Me)", "note": "The saddle lies below the separate reactants, which first bind to each other.", "ωB97M-V": -27.7, "PBE0-D3(BJ)": -31.7, "r²SCAN-D4": -40.9, "ωB97M(2)": -22.8, "CCSD(T)": -22.0}, {"member": "AlEt3 (X = Et)", "note": "The saddle lies below the separate reactants, which first bind to each other.", "ωB97M-V": -28.3, "PBE0-D3(BJ)": -31.6, "r²SCAN-D4": -40.6, "ωB97M(2)": -23.4, "CCSD(T)": -22.3}, {"member": "Al(iPr)3 (X = iPr, isopropyl)", "note": "The saddle lies below the separate reactants, which first bind to each other.", "ωB97M-V": -29.8, "PBE0-D3(BJ)": -30.6, "r²SCAN-D4": -41.5, "ωB97M(2)": -23.9, "CCSD(T)": -22.4}, {"member": "Al(iBu)3 (X = iBu, isobutyl)", "note": "The saddle lies below the separate reactants, which first bind to each other.", "ωB97M-V": -25.3, "PBE0-D3(BJ)": -28.9, "r²SCAN-D4": -37.9, "ωB97M(2)": -20.8, "CCSD(T)": -20.1}, {"member": "Al(tBu)3 (X = tBu, tert-butyl)", "note": "The saddle lies below the separate reactants, which first bind to each other.", "ωB97M-V": -31.1, "PBE0-D3(BJ)": -31.1, "r²SCAN-D4": -41.8, "ωB97M(2)": -25.1, "CCSD(T)": -23.3}, {"member": "AlCl3 (X = Cl)", "note": "The saddle lies below the separate reactants, which first bind to each other. In enthalpy the saddle lies below the separate products, so parting those takes more than this barrier.", "ωB97M-V": -40.7, "PBE0-D3(BJ)": -44.9, "r²SCAN-D4": -56.7, "ωB97M(2)": -36.4, "CCSD(T)": -35.8}, {"member": "AlBr3 (X = Br)", "note": "The saddle lies below the separate reactants, which first bind to each other. In enthalpy the saddle lies below the separate products, so parting those takes more than this barrier.", "ωB97M-V": -35.8, "PBE0-D3(BJ)": -38.8, "r²SCAN-D4": -51.6, "ωB97M(2)": -30.1, "CCSD(T)": -31.5}, {"member": "AlI3 (X = I)", "note": "The saddle lies below the separate reactants, which first bind to each other.", "ωB97M-V": -29.4, "PBE0-D3(BJ)": -31.4, "r²SCAN-D4": -45.3, "ωB97M(2)": -22.8, "CCSD(T)": -23.9}, {"member": "Al(acac)3 (X = acac, acetylacetonato)", "ωB97M-V": 106.7, "PBE0-D3(BJ)": 105.8, "r²SCAN-D4": 102.1, "ωB97M(2)": 113.0}], "agreement": {"margin": 4.0, "all methods": {"on_each_member's_sign": {"agree": 10, "disagree": 0}, "on_each_pair's_order": {"agree": 29, "disagree": 0, "too_close_to_tell": 16}}, "PBE0-D3(BJ) against ωB97M-V": {"on_each_member's_sign": {"agree": 10, "disagree": 0}, "on_each_pair's_order": {"agree": 29, "disagree": 0, "too_close_to_tell": 16}, "mean_difference": -2.71, "mean_absolute_difference_as_percent_of_the_mean_size": 6.9, "mean_absolute_difference_in_changes_between_members_as_percent_of_their_mean_size": 6.4}, "r²SCAN-D4 against ωB97M-V": {"on_each_member's_sign": {"agree": 10, "disagree": 0}, "on_each_pair's_order": {"agree": 30, "disagree": 0, "too_close_to_tell": 15}, "mean_difference": -12.9, "mean_absolute_difference_as_percent_of_the_mean_size": 33.1, "mean_absolute_difference_in_changes_between_members_as_percent_of_their_mean_size": 12.0}, "ωB97M(2) against ωB97M-V": {"on_each_member's_sign": {"agree": 10, "disagree": 0}, "on_each_pair's_order": {"agree": 30, "disagree": 0, "too_close_to_tell": 15}, "mean_difference": 5.31, "mean_absolute_difference_as_percent_of_the_mean_size": 13.6, "mean_absolute_difference_in_changes_between_members_as_percent_of_their_mean_size": 3.4}, "CCSD(T) against ωB97M-V": {"on_each_member's_sign": {"agree": 9, "disagree": 0}, "on_each_pair's_order": {"agree": 20, "disagree": 0, "too_close_to_tell": 16}, "mean_difference": 5.78, "mean_absolute_difference_as_percent_of_the_mean_size": 18.3, "mean_absolute_difference_in_changes_between_members_as_percent_of_their_mean_size": 23.1}}}]}